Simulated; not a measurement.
{"compound": "Ga(NMe3)H3", "formula": "C3H12GaN", "g_per_mol": 131.9, "ligands_with_charges_guessed_from_their_bond_lengths": {"NMe3": "CN(C)C, bound by 1 N", "H": "[H-], bound by 1 H"}, "crystal": "The start is a measured structure (at 150 K, Brain et al., 1998, doi:10.1039/a806289g; COD 7027051). As it's used here, it's in R3m and is made of molecules, with 1 C3H12GaN in a primitive cell.", "method": "Plane-wave PAW DFT in VASP 6.6.1, at 520 eV, without spin–orbit coupling. rev-vdW-DF2 relaxed the crystal, with its cell and in its starting symmetry unless a mode at Γ proved clearly unstable, and the free molecule. r²SCAN-D4, r²SCAN+rVV10 and, in all but the dearest crystals, PBE0-D4 are single points on those structures. The compound is taken to stay this crystal and to evaporate whole: melting, other crystal forms, the loss of a ligand and decomposition weren't calculated, so a value doesn't show that it can be sublimed. Each molecule is in a cube that keeps it over 9 Å from its images, with a dipole correction. The crystal's k-mesh is 3×3×3 for its energies, in a primitive cell of 5.7×5.7×5.7 Å. PBE0's exact exchange is cut off at 7 Å in both phases. No larger or smaller molecule was tried in the vapour. Every method shares rev-vdW-DF2's harmonic vibrations. The crystal has no thermal expansion or disorder, which overstates the entropy of sublimation and the pressure. The gas is ideal, with one conformer and any mirror image. Above its melting point the real pressure is the liquid's, which is lower. The vibrations come from finite differences, of 0.015 Å in the gas and 0.015 Å in the crystal, in a cell of 136 atoms at one k-point, with Phonopy and no dipole–dipole correction. Imaginary modes count as real, and none as under 8 cm⁻¹. By our own approximation, each group that can turn has a weak further spring, so that its entropy tends to a free rotor's and doesn't grow without limit.", "known_errors": ["In a check against measurements, rev-vdW-DF2 met our marks for enthalpies and temperatures, but missed our mark for changes between like compounds. They're mostly halides, carbonyls, cyclopentadienyls and β-diketonates, with no amide or alkoxide. Some vibrations, single points and gases' shapes were redone after its first scores.", "On 69 measured crystals the enthalpy's mean error was 13% in rev-vdW-DF2, 13% in r²SCAN-D4, 19% in r²SCAN+rVV10 and 11% in PBE0-D4, with biases of +8%, +3%, +17% and +3%. Part of that is the measurements', as two of one compound differ by 13% on average, in the 39 that have several. In rev-vdW-DF2 the change between 92 like pairs was off by 14 kJ/mol (81% of its mean size), with the right sign in 40 of the 53 changes of 10 kJ/mol or more.", "On 29, the kelvins at which a measured pressure is reached were off by 8%, 12%, 8% and 12%, in that order of methods, and the pressures by a mean 1.0, 1.6, 1.0 and 1.7 powers of ten. For the 16 metal-organics, hypothetical packings included, log10 of the calculated pressure over the measured one averaged +1.2, +1.9, +0.1 and +2.4, and 9 M(acac)3's entropies of sublimation were 12 to 20% too high, which r²SCAN+rVV10's high enthalpies offset.", "Hypothetical packings were off by 24% in 25 enthalpies and 15% in 6 temperatures, in rev-vdW-DF2. The worst temperature, ZrBr4's, was off by -44%.", "A second DFT program, our DFT code, repeated 44 early crystals' static energies on the same structures. It differed by a mean 1.5% in r²SCAN+rVV10, but was always lower in rev-vdW-DF2: by 4 to 7% for compounds with carbon, and by up to 18% for halides.", "In small crystals, 680 eV (six tested) or finer grids (five) moved the static energies by 0.6% at most. Another 3 Å on the least vacuum and the mesh's least repeat (eleven) moved them by up to 0.3%, or 2% in SbI3. A larger cell for the vibrations moved six crystals' entropies by up to 1.6%, and their lowest optical modes by up to 7%, but in 39 whose first cell had forces of over 0.04 eV/Å it moved the entropy by up to 6%, and in 17 of those a low mode by 10 to 58%. ", "For a random 30 early molecules of over 35 atoms, a longer search of the gas's shapes, from another seed, gained at most 0.6 kJ/mol (0.3% of the static energy). "], "spin": {"net_unpaired_electrons": "0", "about": "No other spin of the crystal's own molecule was calculated."}, "sublimation": [{"change": "Ga(NMe3)H3, crystal → Ga(NMe3)H3, gas", "static_energy_kJ_per_mol": {"rev-vdW-DF2": 66.0, "r²SCAN-D4": 64.5, "r²SCAN+rVV10": 68.5, "PBE0-D4": 67.6, "range": "4.0 kJ/mol, 6% of their mean size"}, "enthalpy_at_298_K_kJ_per_mol": {"rev-vdW-DF2": 61.0, "r²SCAN-D4": 59.5, "r²SCAN+rVV10": 63.6, "PBE0-D4": 62.7, "range": "4.1 kJ/mol, 7% of their mean size"}, "entropy_at_298_K_and_1_bar_J_per_mol_K": 165, "zero_point_change_kJ_per_mol": -2.9}], "vapour_pressure_over_the_crystal": {"°C": [-50, 0, 25, 50], "log10_Pa": {"r²SCAN-D4": [-0.4, 2.2, 3.2, 4.0], "r²SCAN+rVV10": [-1.3, 1.4, 2.5, 3.3], "PBE0-D4": [-1.1, 1.6, 2.6, 3.5]}, "K_at_which_it_is_133_Pa_(1_Torr)": {"rev-vdW-DF2": 278, "r²SCAN-D4": 271, "r²SCAN+rVV10": 289, "PBE0-D4": 285, "range": "18 K, 6% of their mean size"}}, "parts_of_the_first_static_energy_kJ_per_mol": {"parting_the_rigid_molecules_in_rev-vdW-DF2": 71.1, "their_relaxing_in_the_gas_in_rev-vdW-DF2": -5.1, "the_D4_term_of_r²SCAN-D4": 30.5, "the_D4_term_of_PBE0-D4": 53.7}, "in_rev-vdW-DF2": {"mean_bonds_Å": {"measured": {"Ga–N": 2.081}, "relaxed_crystal": {"Ga–N": 2.108}, "gas": {"Ga–N": 2.156}}, "crystal": {"stability": "In its first symmetry it had an imaginary mode at Γ, so it was pushed along that and relaxed again. That lowered it by 0.7 kJ/mol, and every value is of this lower form, of which the measured one may be an average.", "density_g_per_cm3": 1.394, "short_contacts_between_molecules_Å": {"H···H": 2.51, "C···H": 3.1, "C···C": 3.8, "Ga···C": 4.22}, "lowest_optical_modes_at_Γ_cm-1": "67 70 70 118 218 218 234 274 321 321 409 409", "space_group": "R3", "hall_symbol": "R 3", "cell_Å_and_degrees": [9.097, 9.097, 6.575, 90.0, 90.0, 120.0], "fractional_sites": "Ga 0.0000 0.0000 0.8031; N 0.0000 0.0000 0.1237; C 0.0629 0.1752 0.1983; H 0.0630 0.1773 0.3665; H 0.8598 0.5912 0.4770; H 0.6463 0.5549 0.4746; H 0.0013 0.8305 0.7552"}, "gas": {"Ga(NMe3)H3": {"search": "The learned potential OrbMol-v2 relaxed 16 shaken starts, with any groups turned, and no other isomer tried. DFT relaxed the shape that it has in the crystal's start, and the potential's lowest. They ended within 0.3 kJ/mol.", "ligand_atoms_at_bonding_distance": "Ga has 3 H and 1 N", "dipole_D": 4.63, "symmetry_within_0.3_Å": {"symmetry_number": 3}, "lowest_modes_cm-1": "129 186 186 204 236 280 280 402 402 464 502 502", "structure_Å": "Ga 0.670 0.825 -0.386; N -0.607 -0.747 0.350; C -1.149 -1.496 -0.802; C 0.191 -1.643 1.211; C -1.707 -0.140 1.126; H -1.811 -2.313 -0.460; H -1.717 -0.810 -1.443; H -0.318 -1.918 -1.381; H -0.435 -2.464 1.607; H 1.018 -2.064 0.624; H 0.607 -1.064 2.046; H -2.384 -0.921 1.520; H -1.285 0.433 1.962; H -2.273 0.541 0.478; H -0.395 1.606 -1.244; H 1.719 -0.068 -1.150; H 1.098 1.443 0.998"}}}, "run_times": ["r²SCAN single point on a molecule, to choose its spin, in VASP (17 atoms): 43 s on 16 vCPUs (Intel Xeon).", "rev-vdW-DF2 relaxation of a crystal and its cell in VASP, 2 runs (17 atoms): 72 to 79 s each on 16 vCPUs (AMD EPYC).", "rev-vdW-DF2 force constants of a crystal by finite differences in VASP, 2 runs (136 atoms): 961 to 1,333 s each on 16 vCPUs (AMD EPYC).", "phonons and free energies from the force constants, in Phonopy, 2 runs (17 atoms): 3 to 4 s each on 4 vCPUs (AMD EPYC).", "single points on a crystal, up to r²SCAN+rVV10, in VASP (17 atoms): 45 s on 16 vCPUs (AMD EPYC).", "single points on a crystal, up to PBE0, in VASP (17 atoms): 123 s on 16 vCPUs (AMD EPYC).", "rev-vdW-DF2 single point on a molecule in its crystal's shape, in VASP (17 atoms): 67 s on 16 vCPUs (AMD EPYC).", "a search of a molecule's shapes, with the learned potential OrbMol-v2 (17 atoms): 18 s on 8 vCPUs (AMD EPYC).", "rev-vdW-DF2 relaxation of a molecule in VASP, 2 runs (17 atoms): 216 to 271 s each on 16 vCPUs (AMD EPYC, Intel Xeon).", "rev-vdW-DF2 force constants of a molecule by finite differences in VASP (17 atoms): 886 s on 16 vCPUs (AMD EPYC).", "single points on a molecule, up to r²SCAN+rVV10, in VASP (17 atoms): 217 s on 16 vCPUs (AMD EPYC).", "single points on a molecule, up to PBE0, in VASP (17 atoms): 111 s on 16 vCPUs (AMD EPYC)."]}